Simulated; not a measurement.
{"formula": "FePt3Zn", "space_group": "C2/c", "property": "electric field gradients and quadrupole couplings", "method": {"name": "r²SCAN", "program": "dft", "known_error": "These runs use the DFT code's usual PAW data, as the ground state did."}, "notes": ["The gradients are for atoms at rest. Vzz is the tensor's principal value of largest size. A coupling is the size of eQVzz/h, for the isotope's tabulated quadrupole moment Q (Stone, IAEA, INDC(NDS)-0833, 2021). A site's number counts its element's sites in the structure's order.", "Spin–orbit coupling is left out, which can move the gradients at and beside Pt. In our tests it moved some heavy elements' by next to nothing, and Bi's in Bi₂Se₃ by over half.", "The gradients are those of the magnetic state, whose order, uneven filling of the orbitals or slight distortion can give a site a gradient or an asymmetry that the structure's symmetry forbids. Where it makes a site's atoms differ, the largest is given. An NQR line leaves out the hyperfine field of that order, which would split it.", "The remaining notes are on the crystal's structure and ground state.", "r²SCAN puts the magnetic metals Cr, Fe and Co too low in energy beside many of their compounds, so one that has been made can seem unstable, most of all where that element is among its competing phases.", "r²SCAN can give a metal moments that are too large, or that the real one lacks, and can choose the wrong order."], "caution": "Some of these results are doubtful; see the notes after them.", "values": {"sites": {"Fe": {"Vzz_1e21_V_per_m2": -2.27, "asymmetry": 0.01}, "Pt1": {"Vzz_1e21_V_per_m2": 5.42, "asymmetry": 0.15, "Vzz_axis": "at 48° to its shortest bond (to Fe)"}, "Pt2": {"Vzz_1e21_V_per_m2": 14.4, "asymmetry": 0.03, "Vzz_axis": "at 48° to its shortest bond (to Zn)"}, "Pt3": {"Vzz_1e21_V_per_m2": 7.04, "asymmetry": 0.47, "Vzz_axis": "at 50° to its shortest bond (to Fe)"}, "Zn": {"Vzz_1e21_V_per_m2": -2.38, "asymmetry": 0.2, "isotope": "67Zn", "quadrupole_coupling_size_MHz": 7.02, "highest_NQR_line_MHz": 2.09}}}, "structure": {"cell": {"a": 4.529, "b": 14.481, "c": 4.532, "beta": 103.88}, "sites": [["Fe", "4e", 0, 0.1469, 0.25], ["Pt", "4e", 0, 0.5599, 0.25], ["Pt", "4e", 0, 0.7504, 0.25], ["Pt", "4e", 0, 0.9425, 0.25], ["Zn", "4e", 0, 0.3495, 0.25]], "relaxed_in": "r²SCAN", "starting_structure": "a calculated one from the Alexandria database"}, "ground_state": {"method": "r²SCAN", "program": "dft", "energy_above_hull_meV_per_atom": 52, "magnetic_order": "ferromagnetic"}, "notes_on_the_results": {"notes": ["By Löwdin's projections in the DFT code, Pt1's d orbitals hold 9.13 electrons, and dxy + dx²−y² − (dxz + dyz)/2 − dz² is −0.07, with z along the axis of Vzz; Pt2's d orbitals hold 9.18 electrons, and dxy + dx²−y² − (dxz + dyz)/2 − dz² is −0.08, with z along the axis of Vzz; Pt3's d orbitals hold 9.12 electrons, and dxy + dx²−y² − (dxz + dyz)/2 − dz² is −0.08, with z along the axis of Vzz. These counts move charge from anions to cations, so they compare only between sites with like neighbours, and to about 0.03 electron. A positive imbalance makes Vzz more positive, but uneven p orbitals, which aren't counted, often outweigh it.", "The gradient at Pt1, Pt2 and Pt3 is what is left of large parts that cancel.", "At Fe and Zn, a coarser mesh of k-points may change the gradient by up to a quarter, or by 0.04 × 10²¹ V/m² where it is small.", "We haven't compared a gradient at Pt1, Pt2 and Pt3 with measurement, so the known error doesn't cover it."]}, "run_times": {"this_property": ["r²SCAN single point with electric field gradients (10 atoms, 2,700 k-points, spin-polarised): 3.6 min on 16 vCPUs (Intel Xeon).", "r²SCAN single point with electric field gradients on a coarser k-mesh as a check (10 atoms, 1,440 k-points, spin-polarised): 1.7 min on 16 vCPUs (Intel Xeon).", "r²SCAN single point (10 atoms, 675 k-points, spin-polarised): 1.9 min on 16 vCPUs (Intel Xeon).", "Together these used 1.9 vCPU-hours."]}}